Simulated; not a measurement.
{"formula": "La4CrOSe6", "space_group": "Pmn2_1", "property": "Bader charges", "method": {"name": "r²SCAN, with Bader's analysis of the density", "program": "our DFT code", "known_error": "In our tests on over 100 crystals, our DFT code's and VASP's mean charges of an element differed by 0.01 e in the median, and by about 0.3 e at most, in perchlorates, where our DFT code's match a calculation with all the electrons."}, "notes": ["A Bader charge is not an oxidation state: in a salt it's usually smaller, and in an alloy it also counts how the atoms share the space.", "Our own script averages the atoms' charges, and gives any maximum of the density on a bond between two like atoms of a non-metal or metalloid to those atoms.", "The remaining notes are on the crystal's structure and ground state.", "r²SCAN can choose the wrong magnetic order, or give one to a crystal that really has none.", "r²SCAN puts the magnetic metals Cr, Fe and Co too low in energy beside many of their compounds, so this crystal's energy above the hull may be too high."], "caution": "The crystal's structure or ground state is in some doubt; see the notes after the results.", "structure": {"cell": {"a": 9.788, "b": 16.989, "c": 7.098}, "sites": [["La", "2a", 0, 0.0502, 0], ["La", "2a", 0, 0.4495, 0.4634], ["La", "2a", 0, 0.5866, 0.9187], ["La", "2a", 0, 0.921, 0.4522], ["La", "4b", 0.1994, 0.8485, 0.9951], ["La", "4b", 0.2033, 0.6485, 0.4712], ["Cr", "2a", 0, 0.2472, 0.1423], ["Cr", "2a", 0, 0.2482, 0.6432], ["O", "2a", 0, 0.5837, 0.5856], ["O", "2a", 0, 0.9167, 0.115], ["Se", "2a", 0, 0.1253, 0.4111], ["Se", "2a", 0, 0.3727, 0.8497], ["Se", "2a", 0, 0.7198, 0.1937], ["Se", "2a", 0, 0.7809, 0.7022], ["Se", "4b", 0.1815, 0.3101, 0.3654], ["Se", "4b", 0.1825, 0.1893, 0.8953], ["Se", "4b", 0.2037, 0.5147, 0.1763], ["Se", "4b", 0.2086, 0.985, 0.7184]], "relaxed_in": "r²SCAN", "starting_structure": "a guess, made by putting other elements into a known structure and scaling its cell"}, "values": {"mean_charges_e": {"La": 1.9, "Cr": 1.08, "O": -1.38, "Se": -1.22}, "mean_basin_volumes_Å3": {"La": 21.0, "Cr": 12.9, "O": 13.8, "Se": 30.7}}, "ground_state": {"method": "r²SCAN", "program": "our DFT code", "energy_above_hull_meV_per_atom": 25, "magnetic_order": "antiferromagnetic"}, "notes_on_the_results": {"notes": ["The remaining notes are on the crystal's structure and ground state.", "The crystal's relaxation began in space group P6_3mc with 24 atoms in the primitive cell, and didn't keep that symmetry.", "Against the structure on which the magnetic orders were first compared, the lowest one's relaxation shifts atoms by up to 0.22 Å.", "Without a U, the gap in r²SCAN of a compound with moments on an open d shell can be several times too narrow."]}, "run_times": {"this_property": ["Our DFT code, r²SCAN single point with Bader charges (48 atoms, 36 k-points, spin-polarised): 7.3 min on 16 vCPUs (AMD EPYC)."]}}